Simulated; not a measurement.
{"formula": "Ba2Sr3CaMg2Si4O16", "space_group": "P3m1", "property": "second-order optical susceptibility", "method": {"name": "r²SCAN perturbation theory to third order, for the electrons at low frequency with the ions held", "program": "The DFT code, with our own scripts for the figures over directions", "known_error": "In our tests on 17 crystals with gaps over 1.5 eV in r²SCAN, a main entry was typically 15% from the one measured with infrared light and at worst 3 times it, in NaNO₂, and small entries were far rougher."}, "notes": ["The response has local fields but no excitons, and keeps r²SCAN's own gap, which is about 5.7 eV on its k-mesh, though a mesh can miss the band edges.", "d is half of χ⁽²⁾, in Voigt's notation with x along a and z along c. Symmetry, and Kleinman's at low frequency, gives the entries that aren't listed, and all change sign in the inverted crystal.", "A powder's d is Kurtz and Perry's root mean square over orientations, which ignores phase matching. The largest d is a size, without its sign.", "Miller's ratio is the powder's d over the cube of the mean linear susceptibility.", "The remaining notes are on the crystal's structure and ground state.", "The gap in r²SCAN is typically 20 to 30% too narrow, by our tests."], "caution": "Some of these results are doubtful; see the notes after them.", "structure": {"cell": {"a": 5.48, "c": 13.924}, "sites": [["Ba", "1a", 0, 0, 0], ["Ba", "1a", 0, 0, 0.4973], ["Sr", "1b", "1/3", "2/3", 0.1703], ["Sr", "1b", "1/3", "2/3", 0.6682], ["Sr", "1c", "2/3", "1/3", 0.8289], ["Ca", "1c", "2/3", "1/3", 0.3314], ["Mg", "1a", 0, 0, 0.2506], ["Mg", "1a", 0, 0, 0.7471], ["Si", "1b", "1/3", "2/3", 0.3853], ["Si", "1b", "1/3", "2/3", 0.8843], ["Si", "1c", "2/3", "1/3", 0.1157], ["Si", "1c", "2/3", "1/3", 0.6093], ["O", "1b", "1/3", "2/3", 0.5], ["O", "1b", "1/3", "2/3", 0.9991], ["O", "1c", "2/3", "1/3", 0.0006], ["O", "1c", "2/3", "1/3", 0.4935], ["O", "3d", 0.175, 0.825, 0.3382], ["O", "3d", 0.1748, 0.8252, 0.8369], ["O", "3d", 0.8248, 0.1752, 0.163], ["O", "3d", 0.8248, 0.1752, 0.6573]], "relaxed_in": "r²SCAN", "starting_structure": "a calculated one from the Materials Project"}, "values": {"powder_d_pm_per_V": 0.08, "largest_d_with_pump_and_harmonic_polarised_alike_pm_per_V": 0.11, "light_polarised_for_that_d": "at θ = 63° from z and φ = −30° from x", "d_pm_per_V": {"d22": -0.07, "d31": -0.05, "d33": -0.04}, "refractive_indices_for_light_polarised": {"across c": 1.762, "along c": 1.803}, "miller_ratio_pm_per_V": 0.008}, "ground_state": {"method": "r²SCAN", "program": "dft", "energy_above_hull_meV_per_atom": 7, "magnetic_order": "none"}, "notes_on_the_results": {"notes": ["A vibration at Γ is imaginary, at 136i cm⁻¹, so in r²SCAN the crystal would distort, unless zero-point motion or heat holds it. The values are for the structure as it stands."]}, "run_times": {"this_property": ["r²SCAN DFPT Raman tensors and χ⁽²⁾ with their ground state (28 atoms, 18 k-points, 32-point k-mesh for the density and further k-points of its own for the field's response): 93 s on 16 vCPUs (Intel Xeon)."]}}